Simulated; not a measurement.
{"property": "binding of a point defect to a dislocation", "host": "GaAs", "host_structure": "zinc-blende", "dislocation": "Lomer edge dislocation", "burgers_vector": "1/2⟨110⟩, 4.01 Å long", "line": "⟨110⟩", "glide_plane": "{001}", "core": "Ga core", "form": "5/7 ring (rings as seen along the line)", "defect": "interstitial Cu", "series": ["Interstitials at the Lomer edge dislocation (Ga core) in GaAs, by defect", "Interstitial Cu at the dislocations of GaAs, by dislocation"], "definition": "The defect's energy in the perfect crystal less that at its best place found at the core, each over the same cell without it, so that a positive value means attraction. The defect is defined by the atoms added and removed, and may take any shape. The main value has the Fermi level 47% of the way up each method's own gap, which is about as near to the middle as the clean cores stay neutral in HSE06, and on each side the charge that HSE06 makes stable there, among those found. The cores' own bands keep their filling.", "cell": "A periodic cell of 560 atoms, 16.0 Å long along the line, has two straight dislocations of opposite sign. Each lies 20 Å from the nearest other, and the cell was strained to cancel its mean stress, except along the line. The two cores are chemically unlike, and can carry opposite charges, which shifts each one's electrostatic potential. One dislocation takes the defect.", "method": "Plane-wave PAW DFT in our DFT code, at 0 K, with no vibrations or spin–orbit coupling. Every run has a cutoff of 330 eV (the middle of its fade, and below the program's default for many elements), with our DFT code's larger frozen core for As, and Gaussian smearing of 0.01 eV. r²SCAN relaxed the structures, at its own lattice. The values in HSE06 and a dielectric-dependent r²SCAN hybrid (8.6% exact exchange, which is 1/ε∞ in r²SCAN) are single points on those. Each supercell's energy follows our DFT code's search for lower electronic states, magnetic ones included. The reference is a perfect supercell of 576 atoms with the same length along the line. Forces are under 0.02 eV/Å, at the k-point (¼, ¼, ¼). Charged cells have Kumagai and Oba's correction, with r²SCAN's static permittivity (a mean of 13.7), and the two cells are aligned by the potential at the atoms farthest from the cores. A charge counts only where our own test finds its carriers bound to the defect, and not spread through the cell or along a core. A carrier that only a hybrid's own relaxation would trap is missed.", "search": "At the core the learned potential PET-MAD made 94 relaxations, from unlike hollows and other places and from random leaps. At each charge of the main search another learned potential relaxed 74 starts. In 56 more in all, the interstitial had changed places with a near atom. DFT relaxed 20 structures: the lowest of those, and at other charges its own lowest and some with a bond opened. The perfect crystal was searched likewise, with 15 in DFT.", "known_errors": "This kind of calculation missed its small check against measurements. In Si, r²SCAN binds neutral O 44% and neutral B 90% more strongly than measured, and neutral Au 53% more weakly, though measurements average over sites. A weaker check of sites, mostly against images of nitride alloys, passed with 9 of 10: in eight cases in GaN, AlN and diamond (four from one experiment) r²SCAN puts the solute on the observed side of the core, as its size alone would, and in GaN it picks the dislocation that gathers more Al, but not the one that gathers more Mg. Binding energies in other hosts, and the charge levels, are unchecked. In 15 repeats, a cell with 1.8 times the atoms changed r²SCAN's binding by 0.025 eV (3%) on average, and by up to 0.08 eV (20%) for a charged dopant in GaAs. In 5, a longer line changed it by 0.016 eV (1%) on average. In 29 random cases, two searches from different seeds, one twice as wide and neither with exchanges of atoms, gave main values within 0.05 eV in 25. For a vacancy and an interstitial in SiC they differed by 0.6 and 0.7 eV (19 and 66%). In 6 cases the energy at some charge differed by over 0.1 eV, so the other charges and the levels are less sure. On 67 bindings in 14 semiconductors, r²SCAN in VASP differed by 0.024 eV (2%) on average, and at most by 0.18 eV (43%), for Cu in InP. That leaves out five in which VASP ended in another spin state, and those in which it gave no value. In 58 tests of r²SCAN, PBEsol and RPBE on small cells, these settings gave forces within 0.5% of those at 600 eV with the default cores.", "doubts": ["A charged defect's binding here includes the electrostatic potential of a charged line, which depends on the distance to the other core, and in a real crystal on its screening.", "Some of these results are doubtful; see the notes after them."], "charge": {"at_the_core": 1, "in_the_perfect_crystal": 1}, "binding_energy_eV": {"r²SCAN": 0.88, "HSE06": 0.81, "dielectric-dependent r²SCAN hybrid": 0.89}, "agreement": "All find attraction. They span 0.08 eV, or 9% of their mean size.", "by_charge": {"+3": {"r²SCAN at the core": "2 As + 1 Ga at 2.30–2.41 Å, 0.0 μB, but not stable while the clean core is neutral, so the core itself may hold these carriers", "r²SCAN in the perfect crystal": "leaves holes in a band"}, "+2": {"r²SCAN at the core": "leaves holes in a band", "r²SCAN in the perfect crystal": "not calculated"}, "+1": {"r²SCAN at the core": "2 As + 2 Ga at 2.38–2.60 Å, 0.0 μB", "r²SCAN in the perfect crystal": "4 As + 6 Ga at 2.50–2.89 Å, 0.0 μB", "binding_eV": {"r²SCAN": 0.88, "HSE06": 0.81}}, "0": {"r²SCAN at the core": "leaves electrons in a band", "r²SCAN in the perfect crystal": "4 Ga + 3 As at 2.46–2.85 Å, 1.0 μB, and metastable, as freeing carriers to a band gains 0.54 eV"}, "−1": {"r²SCAN at the core": "leaves electrons in a band", "r²SCAN in the perfect crystal": "4 As + 1 Ga at 2.28–2.52 Å, 0.0 μB, and metastable, as freeing carriers to a band gains 0.47 eV"}, "−3": {"r²SCAN at the core": "not calculated", "r²SCAN in the perfect crystal": "leaves electrons in a band"}}, "charge_levels": {"about": "Transitions between the charges that count, in eV above the perfect crystal's valence edge, so with no shallow, hydrogen-like ones. HSE06 has only the charges that r²SCAN makes stable in or near its gap, at the core or in the crystal. The core's are given only within the window in which the clean core stays neutral, as judged by the clean array's bands and by opening a bond to trap two carriers.", "r²SCAN": {"crystal's_gap": 0.96, "in_the_perfect_crystal": "none found", "window": [0.24, 0.37], "at_the_core": "none found", "binding_eV_with_the_Fermi_level_at_the_window's_ends": [0.88, 0.88]}, "HSE06": {"crystal's_gap": 1.36, "in_the_perfect_crystal": "none found", "window": [0.28, 0.69], "at_the_core": "none found", "binding_eV_with_the_Fermi_level_at_the_window's_ends": [0.81, 0.81]}}, "by_place": {"about": "r²SCAN's binding at each unlike place that it relaxed, with the charge +1 there and in the perfect crystal. ", "columns": ["x from the core's middle (Å)", "y", "the clean site's volume (% over the crystal's)", "nearest atoms", "binding (eV)"], "rows": [[-0.8, 0.7, 8.5, "2 As + 2 Ga at 2.38–2.60 Å", 0.88], [1.1, 4.8, 12.1, "3 As + 3 Ga at 2.44–2.80 Å", 0.46], [-2.1, 3.6, 10.7, "3 As + 3 Ga at 2.43–2.75 Å", 0.44]]}, "structures_in_r²SCAN": {"about": "Of the main states. Atoms are given in Å from the guest, with z along the line, and at the core y normal to {001}. The crystal's nearest neighbours are 2.45 Å apart. An interstitial's clean site is the six nearest atoms of the clean cell. A Löwdin charge depends on its basis, and suits only a comparison of the two places.", "clean_core": {"period_ang": 4.01, "in_8.02_ang_of_line": {"rings_of_3_4_5_or_7_atoms": {"5": 4, "7": 4}, "atoms_without_their_four_usual_neighbours": {"Ga bonded to 3 As and 1 Ga": 4}}, "shortest_and_longest_bonds_ang": {"Ga–As": [2.37, 2.71], "Ga–Ga": [2.43, 2.44]}, "least_and_greatest_bond_angle_deg": [98, 133]}, "at_the_core": {"ang_from_the_core's_middle": 1.1, "side": "away from the extra half-plane (stretched)", "clean_site's_Voronoi_volume_percent_over_the_crystal's": 8.5, "electron's_potential_energy_at_the_clean_site_over_the_far_atoms'_eV": 0.39, "nearest_atoms": "2 As + 2 Ga at 2.38–2.60 Å", "host_atoms_that_moved_over_0.3_bonds": 0, "Lowdin_charge_e": 0.75, "moment_added_to_the_cell_muB": 0.0, "charge_correction_eV": 0.05, "atoms": ["Cu 0.00 0.00 0.00", "As 1.07 1.91 -0.93", "Ga -2.13 0.61 -1.07", "As -2.22 -0.62 1.04", "Ga -0.48 -2.37 0.93", "Ga 2.03 -2.28 0.91", "Ga -1.65 0.82 3.02", "Ga 3.40 0.81 -1.02", "As 0.81 1.96 3.00", "Ga 0.88 3.50 1.02", "As -2.18 -0.68 -3.11", "Ga -0.43 -2.35 -3.04", "As 3.75 -0.59 0.97", "As -1.05 -3.65 -1.06", "Ga 2.02 -2.33 -3.04"]}, "in_the_perfect_crystal": {"nearest_atoms": "4 As + 6 Ga at 2.50–2.89 Å", "host_atoms_that_moved_over_0.3_bonds": 0, "Lowdin_charge_e": 0.84, "moment_added_to_the_cell_muB": 0.0, "charge_correction_eV": 0.05, "atoms": ["Cu 0.00 0.00 0.00", "As 2.36 0.82 0.00", "As -1.18 0.82 -2.04", "As -1.18 0.82 2.05", "As 0.00 -2.51 0.00", "Ga 1.17 1.65 -2.04", "Ga 1.17 1.65 2.04", "Ga -2.36 1.65 0.00", "Ga 2.35 -1.67 0.00", "Ga -1.18 -1.67 -2.04", "Ga -1.18 -1.67 2.04"]}}, "notes_on_the_results": {"doubts": ["In r²SCAN the clean cell would itself take up charge at that Fermi level, so the neutral line isn't the true reference there.", "So whatever happens over about 5 Å from a core may owe more to the cell than to a lone dislocation."]}, "run_times": ["r²SCAN relaxation of the host alone in the dipole's cell, with a search for lower electronic states, in our DFT code (560 atoms): 49 s on one H200.", "a search of a defect's sites and shapes, with the learned potential PET-MAD, 2 runs (560 to 576 atoms): 294 to 332 s each on 16 vCPUs (Intel Xeon).", "r²SCAN relaxation of the defect in the dipole's cell, with a search for lower electronic states, in our DFT code, 20 runs (561 atoms): 63 to 127 s each on one H100.", "relaxations with a learned potential, and not DFT, 13 runs (561 to 577 atoms): 5 to 19 s each on one shared H100.", "HSE06 single point of the defect in the dipole's cell, with a search for lower electronic states, in our DFT code, 2 runs (561 atoms): 119 to 172 s each on one H100.", "HSE06 single point of the host alone in the dipole's cell, with a search for lower electronic states, in our DFT code (560 atoms): 83 s on one H200.", "r²SCAN relaxation of carriers that the clean core traps, in the dipole's cell, with a search for lower electronic states, in our DFT code, 2 runs (560 atoms): 45 to 52 s each on one H200.", "HSE06 single point of carriers that the clean core traps, in the dipole's cell, with a search for lower electronic states, in our DFT code (560 atoms): 82 s on one H200.", "dielectric-dependent r²SCAN hybrid single point of the defect in the dipole's cell, with a search for lower electronic states, in our DFT code (561 atoms): 138 s on one H100.", "dielectric-dependent r²SCAN hybrid single point of the host alone in the dipole's cell, with a search for lower electronic states, in our DFT code (560 atoms): 116 s on one H200.", "r²SCAN relaxation of the host alone in the perfect supercell, with a search for lower electronic states, in our DFT code (576 atoms): 41 s on one H100.", "r²SCAN relaxation of the defect in the perfect supercell, with a search for lower electronic states, in our DFT code, 15 runs (577 atoms): 62 to 213 s each on one H100.", "HSE06 single point of the defect in the perfect supercell, with a search for lower electronic states, in our DFT code, 2 runs (577 atoms): 121 to 126 s each on one H100.", "HSE06 single point of the host alone in the perfect supercell, with a search for lower electronic states, in our DFT code (576 atoms): 87 s on one H200.", "dielectric-dependent r²SCAN hybrid single point of the defect in the perfect supercell, with a search for lower electronic states, in our DFT code (577 atoms): 144 s on one H100.", "dielectric-dependent r²SCAN hybrid single point of the host alone in the perfect supercell, with a search for lower electronic states, in our DFT code (576 atoms): 114 s on one H200."]}